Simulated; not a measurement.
{"formula": "Yb6Fe23", "space_group": "Fm-3m", "property": "relaxed structure and formation energy", "method": {"name": "r²SCAN", "program": "our DFT code", "known_error": "On magnetic metals in our tests, it missed measured formation enthalpies by 0.08 eV per atom and volumes by 2% on average. Its competing phases and elements may have used any of our builds. Put on one zero, their energies agreed within 0.13 meV per atom in nine of ten, but about one magnetic run in fifty ended in another state."}, "notes": ["A learned potential took the relaxation's first steps, and DFT finished it. No distortion of lower symmetry was looked for, except any that an order of spins or orbitals brings, so the crystal may be unstable against one.", "The values with spin–orbit coupling rest on a further run, with no atom moved and the spins started along c. All the others leave it out. In our tests on six compounds, our DFT code and VASP differed by 0.01 eV per atom on average in the coupling's effect on the formation energy.", "The hull is built from a list of measured and predicted phases of these elements, in the same method. Most of those were relaxed by a learned potential and then loosely by DFT, which in a few left the potential's cell as it was.", "In our tests the cohesive energies of 22 transition metals missed by 0.4 eV per atom on average, and a compound carries its elements' errors in proportion.", "The states at the Fermi level are averaged over about 0.1 eV.", "A label such as Fe1 counts that element's sites, in the structure's order.", "Our list of phases has no other structure of this formula, so none was compared.", "r²SCAN binds trivalent Yb too weakly, by about 0.6 eV for each Yb atom beyond its usual error, and divalent YbCl₂ by 0.4, in our tests against measurement. It also puts Yb's filled 4f levels too high, which narrows the gap of a compound of divalent Yb or closes it. r²SCAN puts the magnetic metals Cr, Fe and Co too low in energy beside many of their compounds, so one that has been made can seem unstable, most of all where that element is among its competing phases. In our tests, the formation energies of CoSb, Co₂P, Zr₂Co, HfCo₂, FeGe, FeSi and Cr₃Si lay about 0.1 to 0.2 eV per atom above measured ones, but those of Pt's alloys with Cr or Fe (CrPt₃, FePt, FePt₃ and Fe₃Pt) lay about as far below.", "r²SCAN can give a metal moments that are too large, or that the real one lacks, and can choose the wrong order."], "structure": {"cell": {"a": 12.016}, "sites": [["Yb", "24e", 0.2909, 0, 0], ["Fe", "4a", 0, 0, 0], ["Fe", "24d", 0, 0.25, 0.25], ["Fe", "32f", 0.1216, 0.1216, 0.1216], ["Fe", "32f", 0.3241, 0.3241, 0.3241]], "relaxed_in": "r²SCAN", "before_relaxation": {"source": "a measured one from the Crystallography Open Database", "space_group": "Fm-3m", "cell": {"a": 11.95}, "sites": [["Yb", "24e", 0.297, 0, 0], ["Fe", "4a", 0, 0, 0], ["Fe", "24d", 0, 0.25, 0.25], ["Fe", "32f", 0.122, 0.122, 0.122], ["Fe", "32f", 0.322, 0.322, 0.322]]}}, "values": {"formation_energy_eV_per_atom": 0.063, "energy_above_hull_meV_per_atom": 68, "cohesive_energy_eV_per_atom": 4.06, "band_gap_eV": 0.0, "states_at_fermi_level_per_eV_per_atom": 1.24, "unenhanced_sommerfeld_coefficient_mJ_per_K2_per_mol_of_atoms": 2.93, "density_g_per_cm3": 8.89, "volume_Å3_per_atom": 14.96, "magnetic_order": "ferromagnetic", "kind_of_order_is_decided_in_this_method": true, "net_moment_μB_per_formula_unit": 59.57, "formation_energy_with_spin_orbit_eV_per_atom": 0.04, "band_gap_with_spin_orbit_eV": 0.0, "states_at_fermi_level_with_spin_orbit_per_eV_per_atom": 1.34, "dimensions_of_bonding": 3, "is_polar": false, "nearest_neighbours_Å": {"Fe–Fe": 2.46, "Yb–Fe": 2.9}, "neighbours": {"Yb": "12 Fe (4 at 2.90, 4 at 3.02 and 4 at 3.04 Å) and 4 Yb at 3.55 Å [1 more Fe at 3.50 Å]", "Fe1": "8 Fe at 2.53 Å [cube]", "Fe2": "8 Fe (4 at 2.46 and 4 at 2.63 Å) and 4 Yb at 3.04 Å [icosahedron]", "Fe3": "10 Fe at 2.53 to 2.92 Å and 3 Yb at 2.90 Å", "Fe4": "9 Fe (3 at 2.46, 3 at 2.52 and 3 at 2.60 Å) and 3 Yb at 3.02 Å [icosahedron]"}, "lowest_mixture_of_other_formulas": [{"formula": "Fe", "share_of_atoms": 0.793}, {"formula": "Yb", "space_group": "Im-3m", "share_of_atoms": 0.207, "formation_energy_eV_per_atom": -0.024, "lies_below_the_elements_reference": true, "structure_is_from": "the Materials Project"}], "energy_above_that_mixture_meV_per_atom": 68}, "measured": ["Measured at an unlisted temperature: a = 11.950 Å (Poroshkovaya Metallurgiya 4, 915, 1965; COD 1522282). The relaxed volume is 1.7% larger. In the measured cell, the relaxed fractional coordinates put every atom within 0.08 Å of its measured place. One Yb atom's 4 nearest Yb in the measured crystal lie at a mean of 3.43 Å, and in the relaxed one the same atoms lie at a mean of 3.55 Å. Either the calculation or the measurement may be at fault, since published coordinates are often much less sure than the cell.", "Measured: volume 14.71 Å³/atom (diffraction)."], "notes_on_the_results": {"notes": ["The formation energy is relative to fcc Yb and ferromagnetic bcc Fe.", "The relaxed crystal is itself among the listed phases, one from the Materials Project, and the Materials Project or the COD lists a sample in its space group."]}, "run_times": {"relaxation_and_ground_state": ["The learned potential PET-OMat, first guess at the structure, which DFT may not use (29 atoms): 14 s on 4 vCPUs (AMD EPYC).", "Our DFT code, r²SCAN single point, 2 runs (29 atoms): 24 s (5×5×5 k-mesh, light settings) and 68 s (3×3×3 k-mesh, spin-polarised) on 4 vCPUs (Intel Xeon).", "Our DFT code, r²SCAN single point, 17 runs (spin-polarised): from 15 s (29 atoms, 108 k-points, light settings) to 7.7 min (58 atoms, 54 k-points, light settings) on 16 vCPUs (Intel Xeon), summing to 20 min.", "Our DFT code, r²SCAN relaxation, 2 runs (29 atoms, 5×5×5 k-mesh, spin-polarised, 5 steps): 50 to 64 s each on 16 vCPUs (Intel Xeon).", "Our DFT code, r²SCAN single point with band energies (29 atoms, 6×6×6 k-mesh, bands at 29 k-points, spin-polarised): 51 s on 16 vCPUs (Intel Xeon).", "Our DFT code, r²SCAN single point with density of states (29 atoms, 4×4×4 k-mesh, 8×8×8 k-mesh for the density of states, spin-polarised): 43 s on 16 vCPUs (Intel Xeon).", "Our DFT code, r²SCAN+SOC single point with density of states (29 atoms, 4×4×4 k-mesh, 8×8×8 k-mesh for the density of states): 4.4 min on 16 vCPUs (Intel Xeon).", "Together these used 7.6 vCPU-hours."]}}